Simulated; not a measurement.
{"material": "NbGa3", "space_group": "I4/mmm (139)", "method": "Plane-wave PAW DFT in our DFT code, on a perfect, fully ordered crystal, which may really be disordered, or stable only at another pressure or temperature. The main method, r²SCAN, relaxed it at 0 K within its space group, and searched its primitive cell for a lower electronic or magnetic state. Its Fermi surface is in r²SCAN, PBEsol, LAK (the meta-GGA of Lebeda, Aschebrock and Kümmel), HSE06 and r²SCAN with spin–orbit coupling, all from that structure and any moments, with no further search. Spin–orbit coupling is left out unless it's named. The interpolated bands were cut into sheets at a row of energies, for a thermal mean at 295 K, and Chambers's formula was summed over the electrons' semiclassical orbits on them, without magnetic breakdown. Except in any section on phonons, the scattering isn't calculated. Every state is assumed to have either the same mean free path λ or the same relaxation time, whose size then cancels from the weak-field Hall coefficient. In PBEsol the sheets are the program's coarser ones, since the run with the usual ones failed. The Hall tensors for assumed scattering in PBEsol, at 295 K, and any bands' parts of them, come instead from further runs, in which our own code summed the weak-field limit of Chambers's formula over the sheets' triangles, with no orbits. Those sheets were cut at the usual accuracy, though in PBEsol without the program's optional refinement.", "definitions": "The Hall tensor R is that of E = (R B) × J, and is negative for electrons. Its mean is a third of its trace. The Hall density is 1/|eR|, from that mean, and counts the carriers only for a single round pocket. ρλ is the resistivity times an equal path, and its mean is that of the mean conductivity. The Hall mobility is the size of the mean R over the mean resistivity, so in an anisotropic metal it mixes directions. It's left out where the anisotropy is extreme, or puts it above the mobility for every choice of axes. The ballistic conductance is per area of the named plane. x lies along a, y in the plane of a and b, and z at right angles to both.", "tests": "Our tests, as shares of a Hall tensor's largest component (or of 0.5e-10 m³/C, if that is more), for assumed scattering: in the main method, finer meshes and sheets moved about 4,000 metals' tensors at 0 K by a median 0.3%, about one in 100 by over 10%, and the worst by 56%. Our own sum over the triangles stands in for the orbits where the usual sheets failed, where ρλ differs over tenfold between directions, or where the tensors at 0 and 295 K lie very far apart. In PBEsol, VASP with BoltzTraP2 repeated 131 cells of up to 8 atoms within a median 2.5% for equal paths and 5% for equal times, though a tenth were over about 20% off, and the worst 73%. The finer settings moved the mean transverse magnetoresistance at 100 T nm by a median 0.3% of itself and up to 20%, where it's over 0.001%. HSE06's k-mesh is twice as coarse as the others', and neither it nor the phonons' meshes were tested.", "lab_check": "Our Hall coefficients missed their lab check, which was fixed beforehand for equal paths. In 15 nonmagnetic compounds at room temperature, two of them silicides and none an aluminide, the main method's differed from the measured ones by a median 59%, with one sign wrong, and 5 of 14 elements' signs were wrong too. For equal times the compounds' differed by 57%, with no sign wrong. With the phonons' own scattering they differed by 39%, with no sign wrong, in the 14 that gave a value. Most of the measurements are of films or were read off figures, and three doubtful ones were left out. Other studies of three of our worst misses, which we looked for only afterwards, differ from those used by up to tenfold and lie nearer to ours, so these figures may overstate our errors up to twofold.", "series": ["The Ga–Nb system: Hall coefficients", "Crystals in I4/mmm with 1+2 Ga and 1 X in the primitive cell: Hall coefficients", "Crystals in I4/mmm with 1 Nb and 1+2 X in the primitive cell: Hall coefficients"], "doubts": ["Some of these results are doubtful; see the notes after them."], "with_the_phonons'_scattering": {"method": "The linearised Boltzmann equation was solved at 295 K, at each functional's own 0 K lattice and without spin–orbit coupling, with harmonic phonons and their couplings from density-functional perturbation theory. It leaves out thermal expansion, anharmonicity, defects and all other scattering. The mean free path is ρλ over the resistivity, averaged over three axes.", "by_method": {"r²SCAN": {"Hall_coefficient_1e-10_m3_C": {"field along a": -21.6, "field along c": 89.6, "mean": 15.5}, "resistivity_uohm_cm": {"along a": 23.9, "along c": 25.0, "mean": 24.3}, "mean_free_path_nm": 22.7, "Hall_mobility_cm2_V_s": 64.0, "cell_lengths_A": [3.791, 3.791, 8.721]}, "PBEsol": {"Hall_coefficient_1e-10_m3_C": {"field along a": -16.5, "field along c": 72.1, "mean": 13.1}, "resistivity_uohm_cm": {"along a": 23.8, "along c": 23.3, "mean": 23.7}, "mean_free_path_nm": 19.8, "Hall_mobility_cm2_V_s": 55.0, "cell_lengths_A": [3.774, 3.774, 8.679]}, "RPBE": {"Hall_coefficient_1e-10_m3_C": {"field along a": -19.0, "field along c": 83.4, "mean": 15.2}, "resistivity_uohm_cm": {"along a": 29.4, "along c": 29.9, "mean": 29.6}, "mean_free_path_nm": 16.9, "Hall_mobility_cm2_V_s": 51.0, "cell_lengths_A": [3.856, 3.856, 8.867]}}, "the_resistivity's_lab_check": "This method missed its lab check. At room temperature the main method differed from the measured phonon-limited resistivities of 10 compounds by a factor of 1.6 on average (7 too low). Studies of one compound can differ by 70%. It differed from 16 less certain values, most of which include defects' resistance, by a factor of 1.9 on average (15 too low)."}, "Hall_coefficient_at_295_K_for_assumed_scattering_1e-10_m3_C": {"r²SCAN": {"equal_mean_free_paths": {"field along a": -13.7, "field along c": 39.9, "mean": 4.14}, "equal_relaxation_times": {"field along a": -27.2, "field along c": 60.6, "mean": 2.02}}, "PBEsol": {"equal_mean_free_paths": {"field along a": -13.2, "field along c": 26.0, "mean": -0.127}, "equal_relaxation_times": {"field along a": -22.6, "field along c": 37.1, "mean": -2.69}}, "LAK": {"equal_mean_free_paths": {"field along a": -12.7, "field along c": 47.5, "mean": 7.38}, "equal_relaxation_times": {"field along a": -30.7, "field along c": 65.0, "mean": 1.2}}, "HSE06": {"equal_mean_free_paths": {"field along a": -18.7, "field along c": 51.8, "mean": 4.83}, "equal_relaxation_times": {"field along a": -35.7, "field along c": 65.4, "mean": -1.99}}, "r²SCAN with spin–orbit coupling": {"equal_mean_free_paths": {"field along a": -21.3, "field along c": 39.4, "mean": -1.08}, "equal_relaxation_times": {"field along a": -30.9, "field along c": 68.1, "mean": 2.08}}}, "its_mean_for_equal_paths": {"sign": "The methods disagree on its sign.", "range_across_methods_1e-10_m3_C": 8.46, "as_percent_of_their_mean_size": 240.0, "equal_times_give_the_opposite_sign_in": ["HSE06", "r²SCAN with spin–orbit coupling"]}, "from_that_mean": {"r²SCAN": {"sign": "as of holes", "Hall_density_1e22_per_cm3": 1.51, "Hall_density_per_atom": 0.236, "Hall_mobility_for_each_nm_of_path_cm2_V_s": 0.774}, "LAK": {"sign": "as of holes", "Hall_density_1e22_per_cm3": 0.846, "Hall_density_per_atom": 0.133, "Hall_mobility_for_each_nm_of_path_cm2_V_s": 1.3}}, "by_band_in_r²SCAN_for_equal_paths": {"about": "The bands near the Fermi level, upwards in energy, but for those with next to no part. Two that a screw axis sticks together on a face of the zone count as one.", "bands": [{"percent_of_the_conductivity": 46.9, "part_of_the_mean_Hall_coefficient_1e-10_m3_C": 23.0}, {"percent_of_the_conductivity": 53.1, "part_of_the_mean_Hall_coefficient_1e-10_m3_C": -18.9}]}, "magnetoresistance": {"about": "The rise of the resistivity in a field, in % and to no finer than 0.001, for equal paths. It depends only on the field times the path. A mean is over fields and currents along x, y and z. These values have no lab check.", "transverse_mean": {"r²SCAN": {"100 T nm": 3.3, "1000 T nm": 76.0}, "PBEsol": {"100 T nm": 3.3, "1000 T nm": 74.0}, "LAK": {"100 T nm": 3.5, "1000 T nm": 84.0}, "HSE06": {"100 T nm": 2.7, "1000 T nm": 64.0}, "r²SCAN with spin–orbit coupling": {"100 T nm": 2.7, "1000 T nm": 79.0}}, "longitudinal_mean": {"r²SCAN": {"100 T nm": 0.77, "1000 T nm": 6.9}, "PBEsol": {"100 T nm": 0.91, "1000 T nm": 8.3}, "LAK": {"100 T nm": 0.83, "1000 T nm": 7.4}, "HSE06": {"100 T nm": 0.6, "1000 T nm": 5.0}, "r²SCAN with spin–orbit coupling": {"100 T nm": 0.57, "1000 T nm": 6.9}}, "in_r²SCAN_at_100_T_nm": {"field along x": {"current along x": 0.75, "current along y": 2.1, "current along z": 6.1}, "field along y": {"current along x": 2.1, "current along y": 0.75, "current along z": 6.1}, "field along z": {"current along x": 1.7, "current along y": 1.7, "current along z": 0.81}}}, "Fermi_surface": {"r²SCAN": {"rho_lambda_1e-16_ohm_m2": {"along a": 60.8, "along c": 43.1, "mean": 53.5}, "mean_speed_1e5_m_s": 4.97, "ballistic_conductance_1e15_S_m2": {"(001)": 0.147, "(100)": 0.127, "(110)": 0.126, "(101)": 0.136, "(111)": 0.131}}, "PBEsol": {"rho_lambda_1e-16_ohm_m2": {"along a": 52.3, "along c": 36.6, "mean": 45.7}, "mean_speed_1e5_m_s": 4.87, "ballistic_conductance_1e15_S_m2": {"(001)": 0.174, "(100)": 0.148, "(110)": 0.146, "(101)": 0.159, "(111)": 0.153}}, "LAK": {"rho_lambda_1e-16_ohm_m2": {"along a": 64.6, "along c": 45.3, "mean": 56.6}, "mean_speed_1e5_m_s": 4.9, "ballistic_conductance_1e15_S_m2": {"(001)": 0.141, "(100)": 0.12, "(110)": 0.119, "(101)": 0.128, "(111)": 0.124}}, "HSE06": {"rho_lambda_1e-16_ohm_m2": {"along a": 66.9, "along c": 58.4, "mean": 63.8}, "mean_speed_1e5_m_s": 5.93, "ballistic_conductance_1e15_S_m2": {"(001)": 0.111, "(100)": 0.112, "(110)": 0.111, "(101)": 0.117, "(111)": 0.114}}, "r²SCAN with spin–orbit coupling": {"rho_lambda_1e-16_ohm_m2": {"along a": 62.6, "along c": 51.2, "mean": 58.3}, "mean_speed_1e5_m_s": 4.79, "ballistic_conductance_1e15_S_m2": {"(001)": 0.126, "(100)": 0.121, "(110)": 0.119, "(101)": 0.127, "(111)": 0.123}}}, "at_0_K": {"Hall_coefficient_1e-10_m3_C": {"r²SCAN": {"equal_mean_free_paths": {"field along a": -14.0, "field along c": 39.4, "mean": 3.78}, "equal_relaxation_times": {"field along a": -28.0, "field along c": 61.5, "mean": 1.8}}, "PBEsol": {"equal_mean_free_paths": {"field along a": -13.4, "field along c": 25.7, "mean": -0.385}, "equal_relaxation_times": {"field along a": -23.1, "field along c": 37.0, "mean": -3.07}}, "LAK": {"equal_mean_free_paths": {"field along a": -12.7, "field along c": 47.1, "mean": 7.24}, "equal_relaxation_times": {"field along a": -31.4, "field along c": 65.5, "mean": 0.917}}, "HSE06": {"equal_mean_free_paths": {"field along a": -20.2, "field along c": 50.3, "mean": 3.28}, "equal_relaxation_times": {"field along a": -38.0, "field along c": 64.4, "mean": -3.86}}, "r²SCAN with spin–orbit coupling": {"equal_mean_free_paths": {"field along a": -29.3, "field along c": 39.0, "mean": -6.49}, "equal_relaxation_times": {"field along a": -33.4, "field along c": 70.2, "mean": 1.13}}}, "largest_change_of_a_component_with_finer_meshes_and_sheets_in_r²SCAN": {"equal_mean_free_paths": {"1e-10_m3_C": 0.025, "percent_of_the_largest_component": 0.1}, "equal_relaxation_times": {"1e-10_m3_C": 0.082, "percent_of_the_largest_component": 0.1}}}, "copper_calculated_likewise": {"Hall_coefficient_at_295_K_1e-10_m3_C": {"with_the_phonons'_scattering": {"r²SCAN": -0.399, "PBEsol": -0.389, "RPBE": -0.477}, "equal_mean_free_paths": {"r²SCAN": -0.357, "PBEsol": -0.358, "LAK": -0.35, "HSE06": -0.375}, "equal_relaxation_times": {"r²SCAN": -0.452, "PBEsol": -0.453, "LAK": -0.444, "HSE06": -0.472}}, "transverse_magnetoresistance_at_100_T_nm_percent": {"r²SCAN": 0.027, "PBEsol": 0.027, "LAK": 0.027, "HSE06": 0.028}}, "structure_in_r²SCAN": {"conventional_cell": {"lengths_A": [3.791, 3.791, 8.721], "angles_deg": [90.0, 90.0, 90.0]}, "primitive_vectors_A": [[-1.8955, 1.8955, 4.3605], [1.8955, -1.8955, 4.3605], [1.8955, 1.8955, -4.3605]], "fractional_sites": [["Nb", 0.0, 0.0, 0.0], ["Ga", 0.5, 0.5, 0.0], ["Ga", 0.75, 0.25, 0.5], ["Ga", 0.25, 0.75, 0.5]]}, "notes_on_the_results": {"doubts": ["In r²SCAN its bands' parts of the mean Hall coefficient for equal paths nearly cancel, so unequal scattering could change even its sign."]}, "run_times": ["r²SCAN relaxation of the crystal, with a search for lower electronic states, in our DFT code (4 atoms): 195 s on 32 vCPUs (Intel Xeon).", "r²SCAN Fermi sheets at 295 K, with their orbits in a magnetic field, in our DFT code (4 atoms): 218 s on 16 vCPUs (Intel Xeon).", "r²SCAN Fermi sheets at 0 K, with their orbits in a magnetic field, in our DFT code, 2 runs (4 atoms): 15 to 57 s each on 16 vCPUs (AMD EPYC, AMD EPYC 9755).", "PBEsol Fermi sheets at 295 K, with their orbits in a magnetic field, in our DFT code, in which at least one calculation stopped for want of memory: 15 s on 16 vCPUs (AMD EPYC 9R45).", "PBEsol Fermi sheets at 295 K, with their orbits in a magnetic field, in our DFT code (4 atoms): 39 s on 16 vCPUs (AMD EPYC).", "PBEsol Fermi sheets at 0 K, with their orbits in a magnetic field, in our DFT code (4 atoms): 30 s on 16 vCPUs (AMD EPYC 9755).", "LAK Fermi sheets at 295 K, with their orbits in a magnetic field, in our DFT code (4 atoms): 128 s on 16 vCPUs (Intel Xeon).", "LAK Fermi sheets at 0 K, with their orbits in a magnetic field, in our DFT code (4 atoms): 13 s on 16 vCPUs (AMD EPYC 9R45).", "HSE06 Fermi sheets at 295 K, with their orbits in a magnetic field, in our DFT code (4 atoms): 136 s on 16 vCPUs (AMD EPYC 9755).", "HSE06 Fermi sheets at 0 K, with their orbits in a magnetic field, in our DFT code (4 atoms): 73 s on 16 vCPUs (Intel Xeon).", "r²SCAN with spin–orbit coupling Fermi sheets at 295 K, with their orbits in a magnetic field, in our DFT code (4 atoms): 90 s on 16 vCPUs (AMD EPYC).", "r²SCAN with spin–orbit coupling Fermi sheets at 0 K, with their orbits in a magnetic field, in our DFT code (4 atoms): 40 s on 16 vCPUs (AMD EPYC).", "r²SCAN phonons and their Hall coefficient, in our DFT code (4 atoms): 998 s on 32 vCPUs (AMD EPYC).", "PBEsol relaxation of the crystal, with a search for lower electronic states, in our DFT code (4 atoms): 102 s on 32 vCPUs (AMD EPYC).", "PBEsol phonons and their Hall coefficient, in our DFT code (4 atoms): 1,736 s on 32 vCPUs (Intel Xeon).", "RPBE relaxation of the crystal, with a search for lower electronic states, in our DFT code (4 atoms): 277 s on 32 vCPUs (Intel Xeon).", "RPBE phonons and their Hall coefficient, in our DFT code (4 atoms): 1,971 s on 32 vCPUs (Intel Xeon).", "PBEsol Fermi sheets at 295 K, for the sum over their triangles, in our DFT code (4 atoms): 37 s on 16 vCPUs (Intel Xeon)."]}